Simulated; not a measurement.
{"series": "Core levels after adsorption of benzaldehyde on hydroxylated amorphous oxides", "what_changes": "the oxide", "about": "These values are gathered from the members' own records, and the series may have further members that aren't given here. A pair of members is compared in the methods that have both. The methods disagree on it if two put it in opposite orders, each by more than any stated margin, and it's otherwise too close to tell if one is within that margin. Signs are counted likewise. A percentage is null where the mean size is within the margin. Agreement between methods doesn't show that they're right.", "quantities": [{"quantity": "O 1s binding energy from the clean face's vacuum level, in eV", "methods_and_checks": ["Plane-wave PAW DFT in VASP 6.6.1, as the difference of total energies with and without a core hole, corrected on a surface for the hole's periodic images. Each functional takes the same structure, which r²SCAN+rVV10 in our DFT code relaxed, mostly from a learned potential's proposal. Each element's binding energies are tied to one measured line, so the functionals' agreement on their size shows little, and it's their changes between members that test them. The runs have a frozen core, and on our test molecules r²SCAN's 2p shifts of Al, Si, P and S were on average 6 to 7% larger than all-electron PySCF's, by up to 0.6 eV, and some metals' were off by as large a share or more. A small shift whose initial- and final-state parts nearly cancel can be off by a larger one. A member with unlike atoms of an element gives the sort that its note names. Unless the quantity names an element, that atom can be of another element from one member to the next, as the one that binds comes first. Outside metals each face has its own zero, its vacuum level, so a change of binding energy between faces includes that of their potentials, and spectra wouldn't show it as it stands. Members can differ in their site and coverage, and their own records have the known errors."], "members": [{"member": "amorphous Al₂O₃ with 7.2 OH per nm²", "note": "1s of O in benzaldehyde, bonded to C, and to Al of the surface; its own record has a doubt; its sort is unchecked against measurements. Its energy was slow to settle, probably as electrons drifted into a level that the hole pulls down, so every functional's value may include some or all of that transfer. Its values, but for PBEsol's, are from a second start, which stops sooner, with less transfer of electrons, and where a transfer is real the first may be the better.", "HSE06": 538.01, "PBEsol": 537.92}, {"member": "amorphous SiO₂ with 4.1 OH per nm²", "note": "1s of O in benzaldehyde (which has no bond to the surface), bonded to C; its sort is unchecked against measurements", "r²SCAN": 538.03, "HSE06": 537.99, "PBEsol": 538.09}, {"member": "amorphous HfO₂ with 6.7 OH per nm²", "note": "1s of O in benzaldehyde, bonded to C, and to Hf of the surface; its sort is unchecked against measurements", "r²SCAN": 537.11, "HSE06": 537.12, "PBEsol": 537.1}]}, {"quantity": "shift from free benzaldehyde's O bonded to C, in eV", "methods_and_checks": ["Plane-wave PAW DFT in VASP 6.6.1, as the difference of total energies with and without a core hole, corrected on a surface for the hole's periodic images. Each functional takes the same structure, which r²SCAN+rVV10 in our DFT code relaxed, mostly from a learned potential's proposal. Each element's binding energies are tied to one measured line, so the functionals' agreement on their size shows little, and it's their changes between members that test them. The runs have a frozen core, and on our test molecules r²SCAN's 2p shifts of Al, Si, P and S were on average 6 to 7% larger than all-electron PySCF's, by up to 0.6 eV, and some metals' were off by as large a share or more. A small shift whose initial- and final-state parts nearly cancel can be off by a larger one. A member with unlike atoms of an element gives the sort that its note names. Unless the quantity names an element, that atom can be of another element from one member to the next, as the one that binds comes first. Outside metals each face has its own zero, its vacuum level, so a change of binding energy between faces includes that of their potentials, and spectra wouldn't show it as it stands. Members can differ in their site and coverage, and their own records have the known errors."], "members": [{"member": "amorphous Al₂O₃ with 7.2 OH per nm²", "note": "1s of O in benzaldehyde, bonded to C, and to Al of the surface; counted from free benzaldehyde's O bonded to C; its own record has a doubt; its sort is unchecked against measurements. Its energy was slow to settle, probably as electrons drifted into a level that the hole pulls down, so every functional's value may include some or all of that transfer. Its values, but for PBEsol's, are from a second start, which stops sooner, with less transfer of electrons, and where a transfer is real the first may be the better.", "HSE06": 0.61, "PBEsol": 0.43}, {"member": "amorphous SiO₂ with 4.1 OH per nm²", "note": "1s of O in benzaldehyde (which has no bond to the surface), bonded to C; counted from free benzaldehyde's O bonded to C; its sort is unchecked against measurements", "HSE06": 0.59, "PBEsol": 0.6}, {"member": "amorphous HfO₂ with 6.7 OH per nm²", "note": "1s of O in benzaldehyde, bonded to C, and to Hf of the surface; counted from free benzaldehyde's O bonded to C; its sort is unchecked against measurements", "r²SCAN": -0.29, "HSE06": -0.28, "PBEsol": -0.4}]}, {"quantity": "shift from free benzaldehyde's C bonded to H and 2 C, in eV", "methods_and_checks": ["Plane-wave PAW DFT in VASP 6.6.1, as the difference of total energies with and without a core hole, corrected on a surface for the hole's periodic images. Each functional takes the same structure, which r²SCAN+rVV10 in our DFT code relaxed, mostly from a learned potential's proposal. Each element's binding energies are tied to one measured line, so the functionals' agreement on their size shows little, and it's their changes between members that test them. The runs have a frozen core, and on our test molecules r²SCAN's 2p shifts of Al, Si, P and S were on average 6 to 7% larger than all-electron PySCF's, by up to 0.6 eV, and some metals' were off by as large a share or more. A small shift whose initial- and final-state parts nearly cancel can be off by a larger one. A member with unlike atoms of an element gives the sort that its note names. Unless the quantity names an element, that atom can be of another element from one member to the next, as the one that binds comes first. Outside metals each face has its own zero, its vacuum level, so a change of binding energy between faces includes that of their potentials, and spectra wouldn't show it as it stands. Members can differ in their site and coverage, and their own records have the known errors."], "members": [{"member": "amorphous Al₂O₃ with 7.2 OH per nm²", "note": "1s of C in benzaldehyde, bonded to H and 2 C; counted from free benzaldehyde's C bonded to H and 2 C (the mean of 5 such atoms, at 290.73 eV in r²SCAN, which lie from 290.63 to 290.79); its own record has a doubt; its sort is unchecked against measurements. Its energy was slow to settle, probably as electrons drifted into a level that the hole pulls down, so every functional's value may include some or all of that transfer. Its values, but for PBEsol's, are from a second start, which stops sooner, with less transfer of electrons, and where a transfer is real the first may be the better.", "HSE06": 0.0, "PBEsol": -0.18}, {"member": "amorphous SiO₂ with 4.1 OH per nm²", "note": "1s of C in benzaldehyde (which has no bond to the surface), bonded to H and 2 C; counted from free benzaldehyde's C bonded to H and 2 C (the mean of 5 such atoms, at 290.73 eV in r²SCAN, which lie from 290.63 to 290.79); its sort is unchecked against measurements", "r²SCAN": -0.5, "HSE06": -0.5, "PBEsol": -0.56}, {"member": "amorphous HfO₂ with 6.7 OH per nm²", "note": "1s of C in benzaldehyde, bonded to H and 2 C; counted from free benzaldehyde's C bonded to H and 2 C (the one at 290.63 eV in r²SCAN, 1.38 and 1.40 Å from its heavy neighbours); its own record has a doubt; its sort is unchecked against measurements. Its energy was slow to settle, probably as electrons drifted into a level that the hole pulls down, so every functional's value may include some or all of that transfer. Of its like atoms that share a line, only the one with the hole gives the shift. They differ in the gas, so a step to another member can include a change of atom.", "PBEsol": -0.74}]}, {"quantity": "shift from free benzaldehyde's C bonded to 3 C, in eV", "methods_and_checks": ["Plane-wave PAW DFT in VASP 6.6.1, as the difference of total energies with and without a core hole, corrected on a surface for the hole's periodic images. Each functional takes the same structure, which r²SCAN+rVV10 in our DFT code relaxed, mostly from a learned potential's proposal. Each element's binding energies are tied to one measured line, so the functionals' agreement on their size shows little, and it's their changes between members that test them. The runs have a frozen core, and on our test molecules r²SCAN's 2p shifts of Al, Si, P and S were on average 6 to 7% larger than all-electron PySCF's, by up to 0.6 eV, and some metals' were off by as large a share or more. A small shift whose initial- and final-state parts nearly cancel can be off by a larger one. A member with unlike atoms of an element gives the sort that its note names. Unless the quantity names an element, that atom can be of another element from one member to the next, as the one that binds comes first. Outside metals each face has its own zero, its vacuum level, so a change of binding energy between faces includes that of their potentials, and spectra wouldn't show it as it stands. Members can differ in their site and coverage, and their own records have the known errors."], "members": [{"member": "amorphous Al₂O₃ with 7.2 OH per nm²", "note": "1s of C in benzaldehyde, bonded to 3 C; counted from free benzaldehyde's C bonded to 3 C; its own record has a doubt; its sort is unchecked against measurements. Its energy was slow to settle, probably as electrons drifted into a level that the hole pulls down, so every functional's value may include some or all of that transfer.", "HSE06": 0.17, "PBEsol": 0.02}, {"member": "amorphous SiO₂ with 4.1 OH per nm²", "note": "1s of C in benzaldehyde (which has no bond to the surface), bonded to 3 C; counted from free benzaldehyde's C bonded to 3 C; its sort is unchecked against measurements", "r²SCAN": -0.05, "HSE06": -0.08, "PBEsol": -0.1}, {"member": "amorphous HfO₂ with 6.7 OH per nm²", "note": "1s of C in benzaldehyde, bonded to 3 C; counted from free benzaldehyde's C bonded to 3 C; its sort is unchecked against measurements", "HSE06": -0.6, "PBEsol": -0.73}]}, {"quantity": "shift from the substrate's own line, of a surface atom that the species has changed, in eV", "methods_and_checks": ["Plane-wave PAW DFT in VASP 6.6.1, as the difference of total energies with and without a core hole, corrected on a surface for the hole's periodic images. Each functional takes the same structure, which r²SCAN+rVV10 in our DFT code relaxed, mostly from a learned potential's proposal. Each element's binding energies are tied to one measured line, so the functionals' agreement on their size shows little, and it's their changes between members that test them. The runs have a frozen core, and on our test molecules r²SCAN's 2p shifts of Al, Si, P and S were on average 6 to 7% larger than all-electron PySCF's, by up to 0.6 eV, and some metals' were off by as large a share or more. A small shift whose initial- and final-state parts nearly cancel can be off by a larger one. A member with unlike atoms of an element gives the sort that its note names. Unless the quantity names an element, that atom can be of another element from one member to the next, as the one that binds comes first. Outside metals each face has its own zero, its vacuum level, so a change of binding energy between faces includes that of their potentials, and spectra wouldn't show it as it stands. Members can differ in their site and coverage, and their own records have the known errors."], "members": [{"member": "amorphous Al₂O₃ with 7.2 OH per nm²", "note": "2p3/2 of surface Al bonded to 5 O, and to O of the species; its sort is unchecked against measurements", "r²SCAN": 0.8, "HSE06": 0.81, "PBEsol": 0.76}, {"member": "amorphous HfO₂ with 6.7 OH per nm²", "note": "4f7/2 of surface Hf bonded to 6 O, and to O of the species; its sort is unchecked against measurements", "r²SCAN": 0.27, "HSE06": 0.29, "PBEsol": 0.25}], "agreement": {"margin": 0.1, "all methods": {"on_each_member's_sign": {"agree": 2, "disagree": 0}, "on_each_pair's_order": {"disagree": 0}}, "HSE06 against r²SCAN": {"on_each_member's_sign": {"agree": 2, "disagree": 0}, "on_each_pair's_order": {"disagree": 0}, "mean_difference": 0.015, "mean_absolute_difference_as_percent_of_the_mean_size": 2.8, "mean_absolute_difference_in_changes_between_members_as_percent_of_their_mean_size": 1.9}, "PBEsol against r²SCAN": {"on_each_member's_sign": {"agree": 2, "disagree": 0}, "on_each_pair's_order": {"disagree": 0}, "mean_difference": -0.03, "mean_absolute_difference_as_percent_of_the_mean_size": 5.6, "mean_absolute_difference_in_changes_between_members_as_percent_of_their_mean_size": 3.8}}}, {"quantity": "C 1s binding energy from the clean face's vacuum level, in eV", "methods_and_checks": ["Plane-wave PAW DFT in VASP 6.6.1, as the difference of total energies with and without a core hole, corrected on a surface for the hole's periodic images. Each functional takes the same structure, which r²SCAN+rVV10 in our DFT code relaxed, mostly from a learned potential's proposal. Each element's binding energies are tied to one measured line, so the functionals' agreement on their size shows little, and it's their changes between members that test them. The runs have a frozen core, and on our test molecules r²SCAN's 2p shifts of Al, Si, P and S were on average 6 to 7% larger than all-electron PySCF's, by up to 0.6 eV, and some metals' were off by as large a share or more. A small shift whose initial- and final-state parts nearly cancel can be off by a larger one. A member with unlike atoms of an element gives the sort that its note names. Unless the quantity names an element, that atom can be of another element from one member to the next, as the one that binds comes first. Outside metals each face has its own zero, its vacuum level, so a change of binding energy between faces includes that of their potentials, and spectra wouldn't show it as it stands. Members can differ in their site and coverage, and their own records have the known errors."], "members": [{"member": "amorphous SiO₂ with 4.1 OH per nm²", "note": "1s of C in benzaldehyde (which has no bond to the surface), bonded to H, O and C; its sort is unchecked against measurements", "r²SCAN": 293.22, "HSE06": 293.44, "PBEsol": 293.1}, {"member": "amorphous HfO₂ with 6.7 OH per nm²", "note": "1s of C in benzaldehyde, bonded to H, O and C; its own record has a doubt; its sort is unchecked against measurements. Its energy was slow to settle, probably as electrons drifted into a level that the hole pulls down, so every functional's value may include some or all of that transfer. Its values, but for PBEsol's, are from a second start, which stops sooner, with less transfer of electrons, and where a transfer is real the first may be the better.", "HSE06": 292.34, "PBEsol": 291.82}]}, {"quantity": "shift from free benzaldehyde's C bonded to H, O and C, in eV", "methods_and_checks": ["Plane-wave PAW DFT in VASP 6.6.1, as the difference of total energies with and without a core hole, corrected on a surface for the hole's periodic images. Each functional takes the same structure, which r²SCAN+rVV10 in our DFT code relaxed, mostly from a learned potential's proposal. Each element's binding energies are tied to one measured line, so the functionals' agreement on their size shows little, and it's their changes between members that test them. The runs have a frozen core, and on our test molecules r²SCAN's 2p shifts of Al, Si, P and S were on average 6 to 7% larger than all-electron PySCF's, by up to 0.6 eV, and some metals' were off by as large a share or more. A small shift whose initial- and final-state parts nearly cancel can be off by a larger one. A member with unlike atoms of an element gives the sort that its note names. Unless the quantity names an element, that atom can be of another element from one member to the next, as the one that binds comes first. Outside metals each face has its own zero, its vacuum level, so a change of binding energy between faces includes that of their potentials, and spectra wouldn't show it as it stands. Members can differ in their site and coverage, and their own records have the known errors."], "members": [{"member": "amorphous SiO₂ with 4.1 OH per nm²", "note": "1s of C in benzaldehyde (which has no bond to the surface), bonded to H, O and C; counted from free benzaldehyde's C bonded to H, O and C; its sort is unchecked against measurements", "r²SCAN": 0.19, "HSE06": 0.2, "PBEsol": 0.12}, {"member": "amorphous HfO₂ with 6.7 OH per nm²", "note": "1s of C in benzaldehyde, bonded to H, O and C; counted from free benzaldehyde's C bonded to H, O and C; its own record has a doubt; its sort is unchecked against measurements. Its energy was slow to settle, probably as electrons drifted into a level that the hole pulls down, so every functional's value may include some or all of that transfer. Its values, but for PBEsol's, are from a second start, which stops sooner, with less transfer of electrons, and where a transfer is real the first may be the better.", "HSE06": -0.9, "PBEsol": -1.16}]}]}